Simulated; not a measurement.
{"formula": "HgTiCl3", "space_group": "P-1", "property": "band gap", "method": {"name": "HSE06, without phonons or spin–orbit coupling, but for the values that name the coupling", "program": "dft", "known_error": "In our tests on 44 magnetic insulators of 3d metals, HSE06 missed the measured gap, mostly an edge of absorption, by 0.7 eV on average, and was usually too wide."}, "notes": ["Whether the gap is direct is judged in the zone of the magnetic cell, which is twice as large as the crystal's primitive cell and folds its bands.", "HSE06 can hold up moments and open a false gap in a compound that is really a metal, as many with one d electron or a mixed valence are.", "That is with the moments along c, and is only an estimate, since a magnet's band edges may be other states in the two methods.", "The remaining notes are on the crystal's structure and ground state.", "r²SCAN+U+rVV10 can choose the wrong magnetic order, or give one to a crystal that really has none.", "A U can give moments to a compound with one d electron that really has none, as it does the metal SrVO₃, and VO₂, whose ions really pair.", "With a U, an order of the d orbitals can distort a crystal far more than it really does."], "structure": {"cell": {"a": 6.058, "b": 6.167, "c": 9.422, "alpha": 71.97, "beta": 73.83, "gamma": 60.7}, "sites": [["Hg", "2i", 0.164, 0.1674, 0.009], ["Ti", "2i", 0.3395, 0.3208, 0.5005], ["Cl", "2i", 0.047, 0.4053, 0.3441], ["Cl", "2i", 0.3069, 0.9426, 0.6616], ["Cl", "2i", 0.3993, 0.7015, 0.3428]], "relaxed_in": "r²SCAN+U+rVV10 (U = 1.4 eV on Ti)", "starting_structure": "a calculated one from the Alexandria database"}, "values": {"band_gap_eV": 0.53, "gap_type": "indirect", "least_direct_gap_eV": 0.66, "band_gap_with_spin_orbit_eV": 0.54, "sizes_of_the_largest_moments_within_atomic_spheres_μB": {"Ti": 0.81}}, "ground_state": {"method": "r²SCAN+U+rVV10", "program": "dft", "energy_above_hull_meV_per_atom": 85, "band_gap_eV": 0.19, "band_gap_with_spin_orbit_eV": 0.2, "magnetic_order": "antiferromagnetic"}, "notes_on_the_results": {"notes": ["The gap with spin–orbit coupling is HSE06's, plus the 0.01 eV that the coupling adds to the gap in r²SCAN+U+rVV10 on this structure.", "The coupling changes the ground state's gap by at most a third, and on average narrows its direct gaps by under a third of the least one, so the bands are taken not to be inverted by it.", "The remaining notes are on the crystal's structure and ground state.", "The crystal's relaxation began in space group R-3 with 10 atoms in the primitive cell, and didn't keep that symmetry."]}, "run_times": {"this_property": ["HSE06 single point with band energies, 3 runs (20 atoms, 18 k-points, bands at 7 k-points, spin-polarised): 90 s to 1.7 min each on 32 vCPUs (Intel Xeon), summing to 4.7 min.", "PBEsol+U single point, 2 runs (20 atoms, 8 k-points, spin-polarised): 21 to 57 s each on 4 vCPUs (Intel Xeon).", "PBEsol+U search for the lowest filling of the orbitals (20 atoms, 8 k-points, spin-polarised, light settings): 5.2 min on 4 vCPUs (Intel Xeon).", "Together these used 3.0 vCPU-hours."]}}